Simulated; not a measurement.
{"formula": "V2FePt", "space_group": "P4/mmm", "property": "Bader charges", "method": {"name": "r²SCAN, with Bader's analysis of the density", "program": "our DFT code", "known_error": "In our tests on over 100 crystals, our DFT code's and VASP's mean charges of an element differed by 0.01 e in the median, and by about 0.3 e at most, in perchlorates, where our DFT code's match a calculation with all the electrons."}, "notes": ["A Bader charge is not an oxidation state: in a salt it's usually smaller, and in an alloy it also counts how the atoms share the space.", "Our own script averages the atoms' charges, and gives any maximum of the density on a bond between two like atoms of a non-metal or metalloid to those atoms.", "Electrons between the atoms, as in an electride, count as an atom's unless the density has a maximum there.", "The values leave out spin–orbit coupling.", "The remaining notes are on the crystal's structure and ground state.", "r²SCAN puts the magnetic metals Cr, Fe and Co too low in energy beside many of their compounds, so one that has been made can seem unstable, most of all where that element is among its competing phases.", "r²SCAN can give a metal moments that are too large, or that the real one lacks, and can choose the wrong order."], "values": {"mean_charges_e": {"V": 0.95, "Fe": -0.81, "Pt": -1.08}, "mean_basin_volumes_Å3": {"V": 10.0, "Fe": 13.5, "Pt": 18.6}}, "structure": {"cell": {"a": 2.722, "c": 7.013}, "sites": [["V", "2g", 0, 0, 0.2235], ["Fe", "1c", 0.5, 0.5, 0], ["Pt", "1d", 0.5, 0.5, 0.5]], "relaxed_in": "r²SCAN", "starting_structure": "a calculated one from the Alexandria database"}, "ground_state": {"method": "r²SCAN", "program": "our DFT code", "energy_above_hull_meV_per_atom": 185, "magnetic_order": "antiferromagnetic"}, "run_times": {"this_property": ["Our DFT code, r²SCAN single point with Bader charges (8 atoms, 2,304 k-points, spin-polarised): 39 s on 16 vCPUs (AMD EPYC)."]}}